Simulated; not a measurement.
{"formula": "Zn2SnO4", "space_group": "P4_122", "property": "a dopant's or impurity's charge states, levels and formation energy", "of": {"defect": "Li on Zn's site", "site": ["Zn", "4a", 0, 0.225, 0]}, "series": ["Guests on Zn's site in Zn2SnO4 (P4_122)", "Li on Zn's site in different crystals"], "results": {"r²SCAN": {"method": {"name": "r²SCAN supercell at one k-point, searched from several starting structures in PBEsol, corrected for its size, and set against HSE06's band edges, with the energies of the states that are stable or nearly so from a larger supercell of 280 atoms", "program": "VASP 6.6.1 for the supercells and the alignment of the band edges, and our DFT code for the host's permittivities, gap in HSE06 and competing phases, with our own scripts for the search, the relaxations and the size correction", "known_error": "As it's run here, 23 levels of single acceptors were 0.20 eV from measured ones on average, or 48% of their mean depth, and mostly too deep. It gave no value for 1 more, which may be the harder ones. The tests of the method as it's run here weren't blind: the calculation, and our rules for which values count, were refined after results on those cases had been seen, though nothing was fitted to them. With earlier builds and no larger supercell, a blind test missed our pass mark on 15 acceptors, whose depths were 0.20 eV from measured ones on average (75% of the mean depth), and mostly too large. Localised holes have come out as much as 0.8 eV too deep, which for Zn in Ga₂O₃ was 108% of the measured depth. Formation energies were checked only for 8 interstitial 3d metals in Si, and were 0.43 eV (16%) from measured ones on average, and mostly too low.", "formation_energies": "They are VASP's, all raised by 0.09 eV, which is our DFT code's difference from it on single points at a charge of −1, each with its own elements. That is because VASP's PAW files here are lighter."}, "values": {"host_band_gap_in_HSE06_eV": 3.27, "stable_charges": [1, 0, -1], "transition_levels": [{"charges": "+1/0", "above_valence_band_eV": null, "below_conduction_band_eV": null}, {"charges": "0/-1", "rests_on": "the carrier's orbital in the distorted cell without it, which avoids self-interaction", "above_valence_band_eV": 0.87, "below_conduction_band_eV": 2.4, "kind": "hole localised at the defect"}], "formation_energy_with_fermi_level_at_valence_band_top_eV": {"+1": 1.61, "0": 1.81, "-1": 2.69}, "formation_energy_with_fermi_level_in_mid_gap_eV": 1.05, "growth_for_these_energies": {"favours_the_defect": "most", "chemical_potentials_from_elements_at_0_K_eV": {"Li": -2.93, "Zn": -2.18}, "in_equilibrium_with": ["the phases into which the crystal would decompose, in its place", "O₂ gas at 1000 K and 1 bar", "solid ZnO from the Materials Project", "solid SnO₂ from the Materials Project", "solid Li₂ZnSn₃O₈ from the Materials Project"]}, "unpaired_electrons": {"+1": 0, "0": 1, "-1": 0}, "further_charges_may_be_stable": true}, "bader_charges": {"method": "Bader's partition of r²SCAN's density in our DFT code, on VASP's structures and spins, in units of e. They are usually much smaller than formal charges.", "by_the_cell's_charge": {"+1": {"guest": 0.9, "atom_that_it_replaces": 1.35, "nearest_neighbours": [{"element": "O", "count": 6, "mean_charge": -1.12, "in_the_perfect_crystal": -1.31}]}, "−1": {"guest": 0.9, "atom_that_it_replaces": 1.35, "nearest_neighbours": [{"element": "O", "count": 6, "mean_charge": -1.33, "in_the_perfect_crystal": -1.31}]}}}, "second_code": {"method": "Our DFT code repeated the stable states in r²SCAN as single points on VASP's structures and spins, with its own PAW files and its own energies of the elements. It then searched each for a lower electronic state, with the spin free and the atoms held. The structures, the band edges, any change in a larger supercell and any hydrogen-like estimate are taken from the first calculation, so those aren't checked. For a localised carrier only the closed shell at its structure was repeated, since its energy is taken from that.", "levels_above_valence_band": {"(0/−1)": {"VASP_eV": 0.87, "dft_eV": 0.86, "difference_as_percent_of_the_gap": -0.4}}, "formation_energy_from_the_elements_in_mid_gap": {"VASP_eV": 0.22, "dft_eV": 0.31, "difference_as_percent": 41.7}, "search_by_charge": {"+1": "It found no state more than 0.05 eV lower.", "−1": "It found no state more than 0.05 eV lower."}}}, "HSE06": {"method": {"name": "HSE06 supercell at one k-point, with the atoms relaxed from where r²SCAN left them after a search in PBEsol, and also from where the other hybrid did, and corrected for its size, with r²SCAN's changes of energy in a larger supercell of 280 atoms", "program": "Our DFT code, after the semilocal runs in VASP 6.6.1, with our own scripts for the search, the relaxations and the size correction", "known_error": "As it's run here, 22 levels of single acceptors were 0.12 eV from measured ones on average, or 29% of their mean depth. It gave no value for 2 more, which may be the harder ones. The tests of the method as it's run here weren't blind: the calculation, and our rules for which values count, were refined after results on those cases had been seen, though nothing was fitted to them. It usually binds a localised hole less deeply than the study in r²SCAN does."}, "values": {"host_band_gap_eV": 3.31, "stable_charges": [1, -1], "transition_levels": [{"charges": "+1/-1", "above_valence_band_eV": 0.66, "below_conduction_band_eV": 2.65}], "further_charges_may_be_stable": true}}, "DD-RSH-CAM": {"method": {"name": "DD-RSH-CAM supercell at one k-point, with the atoms relaxed from where r²SCAN left them after a search in PBEsol, and corrected for its size, with r²SCAN's changes of energy in a larger supercell of 280 atoms", "program": "Our DFT code, after the semilocal runs in VASP 6.6.1, with our own scripts for the search, the relaxations and the size correction", "known_error": "As it's run here, 20 levels of single acceptors were 0.53 eV from measured ones on average, or 122% of their mean depth, and mostly too deep. We count that as a miss. It gave no value for 4 more, which may be the harder ones. The tests of the method as it's run here weren't blind: the calculation, and our rules for which values count, were refined after results on those cases had been seen, though nothing was fitted to them. Localised holes have come out over 1 eV too deep, which for Li in MgO is over 150% of the measured depth."}, "values": {"host_band_gap_eV": 4.78, "stable_charges": [1, 0, -1], "transition_levels": [{"charges": "+1/0", "above_valence_band_eV": 1.55, "below_conduction_band_eV": 3.23}, {"charges": "0/-1", "above_valence_band_eV": 1.92, "below_conduction_band_eV": 2.86}], "capture_of_a_carrier": {"charge_before": 0, "captures": "electron", "zero_phonon_line_eV": 2.86, "relaxation_energy_eV": 1.46, "mean_phonon_energy_meV": 49, "huang_rhys_factor": 29.7, "classical_barrier_to_nonradiative_capture_eV": 0.34, "emission_peak_if_radiative_eV": 1.4, "emission_width_at_300_K_eV": 0.73}, "further_charges_may_be_stable": true}}}, "formation_energy_from_the_elements_in_mid_gap": {"about": "The guest comes from its element at 0 K, and any atom that it replaces returns to its own, so no compound limits their chemical potentials. The Fermi level is in the middle of HSE06's gap, and each method has its own lowest charge there. The elements have r²SCAN's structures and magnetic orders in each method, but for weak moments and moves worth under 0.05 eV, and any change that r²SCAN found in a larger supercell is added in each. Unless it's noted otherwise, the r²SCAN and rev-vdW-DF2 values are VASP's, shifted by our DFT code's difference from it on single points in r²SCAN. The HSE06 value comes from the same code and supercells as its levels, with no dispersion forces. The rev-vdW-DF2 value comes from single points in VASP on r²SCAN's structures and spins, at each charge within 0.5 eV of the lowest in r²SCAN. HSE06's and rev-vdW-DF2's formation energies haven't been checked against measurements.", "r²SCAN": {"program": "VASP, shifted towards our DFT code", "charge": -1, "energy_eV": 0.31}, "HSE06": {"program": "our DFT code", "charge": -1, "energy_eV": 0.34, "by_charge_with_fermi_level_at_valence_band_top_eV": {"+1": 0.67, "−1": 1.99}}, "rev-vdW-DF2": {"program": "VASP, shifted towards our DFT code", "charge": -1, "energy_eV": 0.08}, "agreement": {"on_the_sign": "too near zero to tell", "spread_eV": 0.26, "spread_as_percent_of_the_mean_size": 107}}, "explaining_quantities": {"about": "These are for the first supercell, and the charges that came out stable, except those whose energy is only an estimate. Each functional relaxes from the last one's structure, and stops once it's predicted to gain under 8 meV more (16 in r²SCAN, after its first step), so distances may be a few hundredths of an Å off its own minimum, or still the last one's. One k-point can split bonds that should be equal, by as much as 6% for a soft centre in a narrow gap, and so a splitting of that size doesn't show a real distortion. A guest's move off its site may be false too. Orbitals are Kohn–Sham ones at the supercell's one k-point, which misses the band edges, and count from that functional's own valence-band top with no correction for the cell's charge, so they aren't transition levels. The nearest atoms needn't all be bonded.", "host_band_edges_on_r²SCAN's_structure_with_the_mean_potentials_aligned": {"r²SCAN": {"valence_band_top_eV": 0.0, "conduction_band_bottom_eV": 2.01}, "HSE06": {"valence_band_top_eV": -0.96, "conduction_band_bottom_eV": 2.31}}, "host_static_permittivity_in_r²SCAN_principal_values": [10.9, 10.9, 10.9], "r²SCAN": {"moments_and_shares": "within VASP's atomic spheres", "nearest_atoms_of_the_replaced_atom_Å": {"O": [2.05, 2.05, 2.11, 2.11, 2.21, 2.21]}, "by_charge": {"+1": {"no_atom_moved_in_this_functional": true, "nearest_atoms_Å": {"O": [1.95, 1.99, 2.01, 2.05, 2.11, 2.37]}, "guest_off_its_site_Å": 0.28, "largest_move_of_a_host_atom_Å": 0.85, "the_cell's_moment_μB": 0, "highest_filled_orbital": {"eV": -0.05, "percent_on_the_guest": 0}, "lowest_empty_orbital": {"eV": 2.44, "percent_on_the_guest": 0}}, "0": {"nearest_atoms_Å": {"O": [2.03, 2.06, 2.14, 2.15, 2.23, 2.26]}, "guest_off_its_site_Å": 0.02, "largest_move_of_a_host_atom_Å": 0.12, "percent_of_the_trapped_carrier_on_the_guest": 0}, "-1": {"no_atom_moved_in_this_functional": true, "nearest_atoms_Å": {"O": [2.03, 2.05, 2.12, 2.16, 2.25, 2.27]}, "guest_off_its_site_Å": 0.02, "largest_move_of_a_host_atom_Å": 0.08, "the_cell's_moment_μB": 0, "highest_filled_orbital": {"eV": 0.06, "percent_on_the_guest": 0}, "lowest_empty_orbital": {"eV": 2.81, "percent_on_the_guest": 0}}}}, "HSE06": {"moments_and_shares": "Hirshfeld's and Voronoi's, in our DFT code", "nearest_atoms_of_the_replaced_atom_Å": {"O": [2.05, 2.05, 2.11, 2.11, 2.22, 2.22]}, "by_charge": {"+1": {"nearest_atoms_Å": {"O": [2.0, 2.03, 2.05, 2.1, 2.42]}, "guest_off_its_site_Å": 0.3, "largest_move_of_a_host_atom_Å": 0.86, "the_cell's_moment_μB": 0, "highest_filled_orbital": {"eV": -0.03, "percent_on_the_guest": 0}, "lowest_empty_orbital": {"eV": 3.88, "percent_on_the_guest": 0}}, "-1": {"nearest_atoms_Å": {"O": [2.04, 2.05, 2.14, 2.17, 2.27, 2.28]}, "guest_off_its_site_Å": 0.03, "largest_move_of_a_host_atom_Å": 0.09, "the_cell's_moment_μB": 0, "highest_filled_orbital": {"eV": 0.06, "percent_on_the_guest": 0}, "lowest_empty_orbital": {"eV": 4.11, "percent_on_the_guest": 0}}}}, "DD-RSH-CAM": {"moments_and_shares": "Hirshfeld's and Voronoi's, in our DFT code", "nearest_atoms_of_the_replaced_atom_Å": {"O": [2.05, 2.05, 2.12, 2.12, 2.22, 2.21]}, "by_charge": {"+1": {"nearest_atoms_Å": {"O": [2.0, 2.04, 2.06, 2.1, 2.44]}, "guest_off_its_site_Å": 0.29, "largest_move_of_a_host_atom_Å": 0.89, "the_cell's_moment_μB": 0, "highest_filled_orbital": {"eV": 0.0, "percent_on_the_guest": 1}, "lowest_empty_orbital": {"eV": 5.39, "percent_on_the_guest": 0}}, "0": {"nearest_atoms_Å": {"O": [1.92, 1.96, 2.03, 2.28, 2.39, 2.64]}, "guest_off_its_site_Å": 0.32, "largest_move_of_a_host_atom_Å": 0.24, "the_cell's_moment_μB": 1, "moment_on_the_guest_μB": 0.01, "highest_filled_orbital": {"eV": 0.0, "percent_on_the_guest": 0}, "lowest_empty_orbital": {"eV": 3.96, "percent_on_the_guest": 2}}, "-1": {"nearest_atoms_Å": {"O": [2.05, 2.06, 2.16, 2.19, 2.3, 2.31]}, "guest_off_its_site_Å": 0.04, "largest_move_of_a_host_atom_Å": 0.08, "the_cell's_moment_μB": 0, "highest_filled_orbital": {"eV": 0.08, "percent_on_the_guest": 0}, "lowest_empty_orbital": {"eV": 5.6, "percent_on_the_guest": 0}}}}}, "structure": {"host": {"relaxed_in": "r²SCAN", "relaxed_by": "our DFT code", "cell": {"a": 6.133, "c": 8.615}, "sites": [["Zn", "4a", 0, 0.225, 0], ["Zn", "4c", 0.2538, 0.2538, 0.375], ["Sn", "4b", 0.5, 0.2339, 0], ["O", "8d", 0.0103, 0.2554, 0.7561], ["O", "8d", 0.2574, 0.4776, 0.9901]], "starting_structure": "a calculated one from the Alexandria database"}, "defect_in_r²SCAN": {"supercell_vectors_Å": [[6.133, 6.133, -8.615], [6.133, -6.133, -8.615], [-6.133, 6.133, -8.615]], "the_16_nearest_atoms_from_the_guest_by_charge_Å": {"+1": [["O", -0.23, 0.15, 1.93], ["O", 1.41, -1.39, -0.24], ["O", -1.44, -1.08, -0.89], ["O", 1.4, 1.47, -0.25], ["O", -0.65, -0.34, -1.98], ["O", -1.76, 1.58, -0.11], ["Sn", 2.89, -0.05, -0.17], ["Zn", -1.5, -1.34, 2.14], ["Zn", 1.18, -1.51, -2.26], ["Sn", -1.57, 1.66, 1.93], ["Sn", 1.35, 1.7, -2.25], ["Sn", -3.18, 0.11, -0.29], ["Zn", 1.39, 0.12, 3.04], ["Zn", 1.39, -3.0, 0.86], ["O", 2.66, 0.11, -2.26], ["O", -3.02, 0.07, 1.79]], "0": [["O", 1.54, -1.32, -0.06], ["O", -1.58, -1.33, 0.14], ["O", 0.03, 0.2, -2.13], ["O", -0.14, 0.12, 2.14], ["O", 1.57, 1.57, -0.09], ["O", -1.61, 1.58, 0.08], ["Zn", 1.3, -1.36, -2.1], ["Zn", -1.42, -1.38, 2.13], ["Sn", 3.01, 0.06, 0.0], ["Sn", 1.39, 1.68, -2.14], ["Sn", -3.06, 0.09, -0.01], ["Sn", -1.46, 1.7, 2.13], ["Zn", 1.56, -2.91, 1.05], ["Zn", -1.57, -2.93, -1.05], ["Zn", 1.53, 0.16, 3.23], ["O", 2.91, 0.22, -2.08]], "-1": [["O", 1.55, -1.31, -0.07], ["O", -1.57, -1.31, 0.05], ["O", -0.06, 0.21, 2.11], ["O", 0.05, 0.21, -2.15], ["O", 1.59, 1.59, -0.1], ["O", -1.61, 1.6, 0.07], ["Zn", -1.33, -1.35, 2.09], ["Zn", 1.31, -1.35, -2.12], ["Sn", 3.01, 0.07, 0.0], ["Sn", -3.03, 0.07, -0.03], ["Sn", -1.41, 1.69, 2.12], ["Sn", 1.39, 1.69, -2.15], ["Zn", 1.55, -2.89, 1.04], ["Zn", -1.56, -2.89, -1.07], ["Zn", 1.53, 0.2, 3.21], ["O", -2.93, 0.22, 2.05]]}}}, "notes": {"on all the methods": ["Charges from +1 to −1 were calculated, in a supercell of 112 atoms whose images lie 12.2 Å apart. There, at one mean-value k-point, away from Γ, VASP relaxed 49 defect structures with PBEsol, and then, with r²SCAN, the best at each charge that the defect held. A relaxation stops, often at its first step in the second functional, once it is predicted to gain under 4 meV more in the first or 8 meV in the second (16 after its first step), and that gain is counted. One that runs out of steps may have up to 50 meV left. The size correction (after Kumagai and Oba) uses a static permittivity of 10.9. Of the structures in PBEsol, 16 began from random distortions on the reported site, at charges of +1 and −1, and twelve of these came to no usable end. Where PBEsol left other forms near the best there, the lowest few were relaxed in r²SCAN too. That stage found no clearly lower state that is counted. Each of two sites of Zn had its own search through the charges. The numbers here are for the site Zn1, on which the defect costs least in r²SCAN, to within 0.05 eV, at a charge of 0.", "The levels on the other site are only for information, and are from r²SCAN's energies in the first supercell, counted from HSE06's valence-band top. On Zn2 it costs 0.23 eV more in mid-gap, and has (0/−1) at 0.92 eV.", "The search didn't go past a charge of +1, at which two O are bonded to each other. Such a state can often take a further hole, so a higher charge may be stable.", "This Li has no valence electron left to give once the defect's charge is −1, so at +1 the further holes are on the host's atoms.", "Only the nearest neighbours are listed, so longer bonds may be left out.", "An element's sites are numbered in the order in which the structure lists them.", "Every value leaves out spin–orbit coupling, which in r²SCAN hardly changes the host's gap.", "The host was relaxed with its symmetry kept. On a coarser k-mesh that both codes took, VASP's gap with the supercell's PAW files differs from our DFT code's in HSE06 by −0.052 eV (−1.6%), and in DD-RSH-CAM by −0.070 eV (−1.5%). The conduction-band bottom is set by our DFT code's gap, so depths below it from VASP's cells would change by as much against VASP's own.", "DD-RSH-CAM's share of exact exchange comes from the electronic permittivity in r²SCAN, and wasn't made self-consistent. Fitted to the screening in the random-phase approximation on r²SCAN's bands, its inverse range is 1.46 Å⁻¹.", "The search can still miss a lower structure. In 91 settled defects of a random sample, twelve further random starting structures at each charge that they held lowered the least energy at some Fermi level by over 0.1 eV in 11, in r²SCAN's first supercell. The median of those falls was 0.4 eV (17% of the gap), and the largest 1.9 eV. Counting unstable charges too, 27 of 424 states fell by over 0.1 eV. This record's values include no such further random structures.", "To scale any error here, 0.1 eV is 3.1% of this crystal's gap in HSE06. The tests and other runs of ours that the methods' notes cite mostly used earlier builds of the programs."], "on r²SCAN": ["Aligned by the mean electrostatic potential, HSE06's valence-band top lies 0.96 eV below r²SCAN's, and its conduction-band bottom 0.30 eV above r²SCAN's, whose gap is 2.01 eV with the supercell's settings. Unless it is said below, a deep level stays put while those edges move, so its depth changes by that edge's shift.", "With r²SCAN, VASP also relaxed the states that are stable or nearly so in a larger supercell, of 280 atoms whose images lie 16.2 Å apart, and corrected them likewise. That changed their energies by −0.02 eV at +1, +0.02 eV at 0 with the hole trapped and −0.02 eV at −1. The results include those changes, while the structures and the relaxation that follows a capture are the first cell's. Any other charge takes the change of the nearest one that was repeated without a trapped carrier. Counting from the valence-band top, the first cell alone gave (+1/0) unsettled at 0.17 eV; (0/−1) at 0.91 eV.", "The level (+1/0) isn't settled, since if the localised hole comes out too deep, it comes out too near the valence band. The crossing (+1/−1) doesn't depend on that, and lies 0.54 eV above the valence-band top. At the level (0/−1) the hole is localised on and around one Zn (one with 6 O neighbours). Its energy is taken from the orbital that it empties, in the distorted cell with that orbital filled, since r²SCAN would spread it out, and moves with the valence-band top from r²SCAN to HSE06.", "At a charge of −1, it has 6 O at 2.03 to 2.27 Å, where Zn had 6 O at 2.05 to 2.21 Å. At a charge of +1, it has 6 O at 1.95 to 2.37 Å, where Zn had 6 O at 2.05 to 2.21 Å, and lies 0.3 Å off the site, and 2 O atoms have moved 0.8 to 0.9 Å off their sites, and two O have formed a bond of 1.54 Å. At a charge of 0 the defect has the localised hole. 33% of its orbital is on one Zn, with 53% in all on four O nearby. The Zn's 6 bonds to O, of 2.01 to 2.27 Å, change by between −0.19 and +0.04 Å.", "These energies put the crystal 7 meV per atom above its competing phases of other formulas, which is within the functional's error, so it is taken as level with them, which narrows the chemical potentials' range or fixes them.", "The following capture's numbers are only for information, and aren't settled, since the carrier is loosely trapped, and in an earlier test in GaN such a one's emission came out 0.8 eV too low, or 23% of its gap. At a charge of 0 the defect can capture an electron from the conduction-band bottom, which frees 2.40 eV. The atoms then move, by 1.7 amu^½ Å in mass-weighted distance, and give 0.70 eV to phonons, so the emission peaks at 1.70 eV. Of that relaxation, 0.26 eV is the correction for the cell's size, mostly for the ions' polarisation beyond it. The motion and its forces are only those within the cell. By the forces that set off that motion, the phonons' mean energy is 62 meV, and so the Huang–Rhys factor is 11. That makes the band 0.49 eV wide at half its height in the cold, and 0.54 eV at 300 K. The two states' parabolas cross 1.0 eV up, which is the classical barrier to capture without light. Any error in HSE06's gap passes into these energies.", "By this method a hole also traps itself in the perfect crystal, by 0.42 eV, so no more than the rest of its depth binds it to the defect.", "These numbers aren't settled, and are only for information. Counted from the valence-band top, the runs put the level (+1/0) at 0.20 eV.", "O₂ is taken as no richer than at 1000 K and 1 bar, and all else is at 0 K. With the Fermi level less than 0.58 eV below the conduction-band bottom its energy is below zero, so it would form until it had pushed the Fermi level back.", "In GaN, two holes that spread as far over their neighbours as this one still came out about 0.2 eV too deep, or 6% of its gap, in the larger supercell. HSE06 often makes so wide a gap too narrow, by a few tenths of an eV or, in the widest, by over 2 eV, so levels may lie further from one edge or both than is given, and one just inside the true gap may be missed. The edges' error also passes into the formation energies of charged states, and of those with a shallow or localised carrier.", "The chemical potentials rest on energies at 0 K in r²SCAN, by our DFT code, of the elements, the host and any competing phases, each relaxed within its symmetry and searched for lower magnetic states in small cells. Those phases were picked from lists of known and predicted crystals by earlier calculations and learned potentials' estimates, so one may have been missed. Unmeasured cells that seem to be only the host with a little of the guest weren't counted.", "The potentials depend on a compound of which our lists have no measured structure. If it isn't really so stable, the defect would usually cost less.", "Between the charges +1 and −1 this Li's Bader charge changes by only 0.01 e, so the carriers that make that difference probably lie mostly on the host's atoms."], "on HSE06": ["Our DFT code then relaxed the perfect cell and five of the defect's structures in HSE06, on the same lattice. The perfect cell's atoms moved by up to 0.02 Å, which gained 0.12 eV, and the defect's structures were given the same moves beforehand. The valence-band top and the gap of 3.31 eV are HSE06's by our DFT code for the crystal's own cell, whose atoms were relaxed likewise, but on a k-mesh and with its symmetry kept. That widened the gap by 0.04 eV.", "At each structure's end our DFT code searched for a lower electronic state, with the net spin free. The atoms were held in that search, so it can miss a state that is lower only once they have moved. For the states that count it found none more than 0.03 eV lower.", "At a charge of 0 the defect was also relaxed from the structure and spin that it has in DD-RSH-CAM, which gave no clearly lower state that it holds tightly.", "With r²SCAN, VASP also relaxed the states that are stable or nearly so in a larger supercell, of 280 atoms whose images lie 16.2 Å apart, and corrected them likewise. That changed their energies by −0.02 eV at +1, +0.02 eV at 0 and −0.02 eV at −1. HSE06 wasn't run in that cell, and its energies at those charges are given the same changes. Any other charge takes the change of the nearest one that was repeated without a trapped carrier. Where its own hole is spread and not trapped, that state takes the change of the one without it.", "As the Fermi level rises through the gap, the defect's charge goes from +1 to −1. (+1/−1) lies 0.66 eV above the valence-band top and 2.65 eV below the conduction-band bottom. It takes more than one electron at once (negative U), and there the charge 0 lies 0.12 eV higher.", "Counting from the valence-band top, the study from r²SCAN's energies, in HSE06's gap of 3.27 eV on r²SCAN's structure, has (+1/0) unsettled at 0.21 eV; (0/−1) at 0.87 eV. That study's energy at a charge of 0 isn't plain r²SCAN's, whose self-interaction tends to spread a carrier. The trapped hole's energy is taken from its orbital, as calculated in the same structure without that carrier.", "At a charge of −1, it has 6 O at 2.04 to 2.28 Å, where Zn had 6 O at 2.05 to 2.22 Å.", "The defect's own relaxation in HSE06 gained 0.07 eV at +1, 0.26 eV at 0 and 0.01 eV at −1. With self-interaction taken out, the study in r²SCAN traps a hole 0.87 eV from the valence-band top, at a charge of 0. Methods can differ by half an eV or more on such a carrier, even on one structure.", "The following capture's numbers are only for information, and aren't settled, since one of its two states isn't counted as stable. At a charge of 0 the defect can capture an electron from the conduction-band bottom, which frees 2.77 eV. The atoms then move, by 2.6 amu^½ Å in mass-weighted distance, and give 1.11 eV to phonons, so the emission peaks at 1.66 eV. Of that relaxation, 0.28 eV is the correction for the cell's size, mostly for the ions' polarisation beyond it. The motion and its forces are only those within the cell. By the forces that set off that motion, the phonons' mean energy is 50 meV, and so the Huang–Rhys factor is 22. That makes the band 0.55 eV wide at half its height in the cold, and 0.64 eV at 300 K. The two states' parabolas cross 0.62 eV up, which is the classical barrier to capture without light. Any error in HSE06's gap passes into these energies. This capture is at the level (0/−1), 0.54 eV above the valence-band top and 2.77 eV below the conduction-band bottom. That isn't among the levels above, since the state at a charge of 0 misses being stable by 0.12 eV where it comes nearest. In that state, with one unpaired electron and 77% of the atoms' spin on one O, it has 6 O at 2.01 to 2.30 Å, where Zn had 6 O at 2.05 to 2.22 Å.", "HSE06 often makes so wide a gap too narrow, by a few tenths of an eV or, in the widest, by over 2 eV, so levels may lie further from one edge or both than is given, and one just inside the true gap may be missed."], "on DD-RSH-CAM": ["Our DFT code then relaxed the perfect cell and four of the defect's structures in DD-RSH-CAM, on the same lattice. The perfect cell's atoms moved by up to 0.04 Å, which gained 0.54 eV, and the defect's structures were given the same moves beforehand. The valence-band top and the gap of 4.78 eV are DD-RSH-CAM's by our DFT code for the crystal's own cell, whose atoms were relaxed likewise, but on a k-mesh and with its symmetry kept. That widened the gap by 0.08 eV. DD-RSH-CAM's share of exact exchange falls from 100% at short range to 24% at long range, which is the inverse of the crystal's electronic permittivity, and is half way between at 0.3 Å.", "At each structure's end our DFT code searched for a lower electronic state, with the net spin free. The atoms were held in that search, so it can miss a state that is lower only once they have moved. For the states that count it found none more than 0.03 eV lower.", "With r²SCAN, VASP also relaxed the states that are stable or nearly so in a larger supercell, of 280 atoms whose images lie 16.2 Å apart, and corrected them likewise. That changed their energies by −0.02 eV at +1, +0.02 eV at 0 and −0.02 eV at −1. DD-RSH-CAM wasn't run in that cell, and its energies at those charges are given the same changes. Any other charge takes the change of the nearest one that was repeated without a trapped carrier. Where its own hole is spread and not trapped, that state takes the change of the one without it.", "As the Fermi level rises through the gap, the defect's charge goes from +1 to 0, then −1. (+1/0) lies 1.55 eV above the valence-band top and 3.23 eV below the conduction-band bottom. (0/−1) lies 1.92 eV above the valence-band top and 2.86 eV below the conduction-band bottom.", "Counting from the valence-band top, the study from r²SCAN's energies, in HSE06's gap of 3.3 eV, has (+1/0) unsettled at 0.21 eV; (0/−1) at 0.87 eV. That puts (0/−1) 2.40 eV below HSE06's conduction-band bottom. That study's energy at a charge of 0 isn't plain r²SCAN's, whose self-interaction tends to spread a carrier. The trapped hole's energy is taken from its orbital, as calculated in the same structure without that carrier.", "At a charge of −1, it has 6 O at 2.05 to 2.31 Å, where Zn had 6 O at 2.05 to 2.21 Å. At a charge of 0, with one unpaired electron and 90% of the atoms' spin on one O, it has 5 O at 1.92 to 2.39 Å, where Zn had 6 O at 2.05 to 2.21 Å (of which 1 O is now 2.64 Å away), and lies 0.3 Å off the site.", "The defect's own relaxation in DD-RSH-CAM gained 0.15 eV at +1, 0.84 eV at 0 and 0.02 eV at −1. With self-interaction taken out, the study in r²SCAN traps a hole 0.87 eV from the valence-band top, at a charge of 0. Methods can differ by half an eV or more on such a carrier, even on one structure.", "At a charge of 0 the defect can capture an electron from the conduction-band bottom, which frees 2.86 eV. The atoms then move, by 3.2 amu^½ Å in mass-weighted distance, and give 1.46 eV to phonons, so the emission peaks at 1.40 eV. Of that relaxation, 0.30 eV is the correction for the cell's size, mostly for the ions' polarisation beyond it. The motion and its forces are only those within the cell. By the forces that set off that motion, the phonons' mean energy is 49 meV, and so the Huang–Rhys factor is 30. That makes the band 0.63 eV wide at half its height in the cold, and 0.73 eV at 300 K. The two states' parabolas cross 0.34 eV up, which is the classical barrier to capture without light. Any error in DD-RSH-CAM's gap passes into these energies. Stiff modes rule the phonons' mean energy, so the Huang–Rhys factor is a lower bound. This hybrid's light, as it's calculated here, wasn't checked against measurement.", "In the study in r²SCAN, the last hole at a charge of +1 is bound hardly more deeply, if at all, than one that traps itself in the perfect crystal, which gains 0.42 eV with its self-interaction avoided. So it may belong or pass to the host, and that charge may not be stable. In our tests on oxides of Zn, Cd or main-group metals, DD-RSH-CAM's gap was usually wider than the measured one, in nine of them by 0.7 eV on average. So this gap may be too wide, and levels may lie nearer one edge or both than is given.", "The search can miss holes that are trapped on separate anions, and the hybrid was given a further start for them only where its notes say so, on one choice of atoms. So a state with several holes may lie lower than any here, by some tenths of an eV or more, which would move or add levels on the valence band's side."]}, "run_times": ["HSE06 single point, with a search for lower states, in our DFT code, 2 runs (112 atoms): 159 to 258 s each on 16 vCPUs (AMD EPYC).", "HSE06 relaxation, with a search for lower states, in our DFT code, 6 runs (112 atoms): 526 to 4,280 s each on 16 vCPUs (AMD EPYC, Intel Xeon).", "HSE06 band edges of the host in our DFT code (28 atoms): 30 s on 16 vCPUs (AMD EPYC).", "HSE06 relaxation of the host's own cell in our DFT code (28 atoms): 87 s on 8 vCPUs (AMD EPYC).", "HSE06 band edges of the host in our DFT code (28 atoms): 61 s on 8 vCPUs (AMD EPYC).", "DD-RSH-CAM single point, with a search for lower states, in our DFT code, 2 runs (112 atoms): 235 to 392 s each on 16 vCPUs (AMD EPYC, Intel Xeon).", "DD-RSH-CAM relaxation, with a search for lower states, in our DFT code, 5 runs (112 atoms): 627 to 9,177 s each on 16 vCPUs (AMD EPYC, Intel Xeon).", "DD-RSH-CAM band edges of the host in our DFT code (28 atoms): 41 s on 16 vCPUs (AMD EPYC).", "DD-RSH-CAM relaxation of the host's own cell in our DFT code (28 atoms): 169 s on 8 vCPUs (Intel Xeon).", "DD-RSH-CAM band edges of the host in our DFT code (28 atoms): 123 s on 8 vCPUs (AMD EPYC).", "HSE06 single point of a reference in our DFT code, 2 runs (1 to 2 atoms): 10 to 28 s each on 8 vCPUs (AMD EPYC).", "r²SCAN single point, with a search for lower states, in our DFT code, 4 runs (112 atoms): 65 to 201 s each on 16 vCPUs (Intel Xeon).", "r²SCAN single point of a reference in our DFT code, 2 runs (1 to 2 atoms): 3 to 6 s each on 8 vCPUs (AMD EPYC)."]}